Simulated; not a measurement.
{"formula": "Ca3Al2N4", "space_group": "Pnna", "property": "lattice thermal conductivity", "of": {"temperature_K": 600}, "method": {"name": "the phonons' Boltzmann equation with three-phonon, four-phonon and isotope scattering, and wave-like tunnelling between branches, on forces from r²SCAN", "program": "The DFT code, phono3py 4.13 and FourPhonon 1.3, with our own scripts for the force constants", "known_error": "In our test of r²SCAN near 300 K on 7 crystals with such strongly damped phonons, it was typically a factor of 1.4 from the measured value, and mostly too low."}, "notes": ["The crystal is taken as perfectly ordered, and any mixing of its elements on one kind of site, as in a solid solution, would usually lower the conductivity, and greatly if their masses differ widely.", "The conductivity is a mean over directions, for the perfect lattice as it is at 0 K, whether or not that survives to this temperature.", "The force constants were fitted to the forces in 40 randomly displaced supercells, with Born charges found by perturbation theory with r²SCAN.", "The strongest bonds set the cubic forces' share, which says little of a loosely held atom.", "The carriers' medians are weighted by the heat that each mode carries, and that of the free path needn't be the product of the other two. These medians follow whichever modes still carry the heat, so more scattering can raise them.", "Branches are counted from the lowest at each wavevector.", "The phonons' mesh has 175 wavevectors, and a listed mode's share of the heat is that of all its equivalent wavevectors together. The modes nearest Γ also stand for the longer waves that the mesh misses, so their shares, and those of the lowest frequencies, depend on the mesh.", "Tunnelling between branches is in the conductivity, and is left out of the shares of the heat and of the medians.", "An element's sites are numbered in the order in which the structure lists them.", "Wavevectors q are in the reciprocal axes of the conventional cell.", "The remaining notes are on the crystal's structure and ground state.", "The gap in r²SCAN is typically 20 to 30% too narrow, by our tests."], "caution": "Some of these results are doubtful; see the notes after them.", "values": {"conductivity_W_per_m_K": 2.7, "conductivity_by_axis_W_per_m_K": {"a": 2.4, "b": 3.6, "c": 2.1}, "isotopically_pure_conductivity_W_per_m_K": 2.7, "conductivity_in_100_nm_grains_W_per_m_K": 2.5, "conductivity_by_axis_within_one_100_nm_grain_W_per_m_K": {"a": 2.1, "b": 3.4, "c": 1.9}, "frequency_below_which_heat_is_carried_in_100_nm_grains_cm-1": {"50%": 105, "90%": 488}, "percent_of_heat_by_the_lowest_three_branches_in_100_nm_grains": 32, "lattice_thermal_diffusivity_mm2_per_s": 0.97, "isochoric_heat_capacity_MJ_per_m3_K": 2.77, "heat_carriers": {"median_free_path_nm": 4.1, "median_speed_km_per_s": 3.7, "median_lifetime_ps": 1.2, "percent_of_heat_capacity_that_carries_half_the_heat": 1.0}, "frequency_below_which_heat_is_carried_cm-1": {"50%": 89, "90%": 486}, "percent_of_heat_by_frequency_cm-1": {"0 to 100": 54, "100 to 200": 16, "200 to 300": 9, "300 to 400": 8, "400 to 500": 7, "500 to 600": 3, "over 600": 3}, "percent_of_heat_by_branch": {"1": 14, "2": 16, "3": 5, "4": 15, "5": 5, "6": 2, "7 to 108": 44}, "modes_that_carry_the_most_heat": [{"branch": 4, "at": "q = (1/7, 0, 0)", "equivalent_wavevectors": 2, "frequency_cm-1": 72, "speed_km_per_s": 8.3, "lifetime_ps": 5.2, "percent_of_heat": 4.4}, {"branch": 4, "at": "q = (0, 0, 1/5)", "equivalent_wavevectors": 2, "frequency_cm-1": 55, "speed_km_per_s": 7.3, "lifetime_ps": 6.3, "percent_of_heat": 3.5}, {"branch": 5, "at": "q = (1/7, 0, 1/5)", "equivalent_wavevectors": 4, "frequency_cm-1": 89, "speed_km_per_s": 7.5, "lifetime_ps": 3.1, "percent_of_heat": 3.4}, {"branch": 2, "at": "q = (0, 0, 1/5)", "equivalent_wavevectors": 2, "frequency_cm-1": 33, "speed_km_per_s": 4.4, "lifetime_ps": 15, "percent_of_heat": 2.9}, {"branch": 4, "at": "q = (1/7, 1/5, 0)", "equivalent_wavevectors": 4, "frequency_cm-1": 83, "speed_km_per_s": 6.8, "lifetime_ps": 2.6, "percent_of_heat": 2.3}, {"branch": 1, "at": "q = (0, 1/5, 1/5)", "equivalent_wavevectors": 4, "frequency_cm-1": 43, "speed_km_per_s": 4.1, "lifetime_ps": 6.8, "percent_of_heat": 2.0}, {"branch": 2, "at": "q = (1/7, 0, 1/5)", "equivalent_wavevectors": 4, "frequency_cm-1": 51, "speed_km_per_s": 4.5, "lifetime_ps": 5.2, "percent_of_heat": 2.0}, {"branch": 1, "at": "q = (1/7, 1/5, 1/5)", "equivalent_wavevectors": 8, "frequency_cm-1": 56, "speed_km_per_s": 4.1, "lifetime_ps": 3.5, "percent_of_heat": 2.0}], "heat_capacity_weighted_anharmonic_linewidth_percent_of_frequency": 4.2, "cubic_forces_at_classical_thermal_displacements_percent_of_harmonic": 19, "four_phonon_percent_of_heat_carrying_phonons_scattering": 12, "tunnelling_percent_of_conductivity": 38}, "structure": {"cell": {"a": 5.637, "b": 9.724, "c": 9.019}, "sites": [["Ca", "4c", 0.25, 0, 0.0969], ["Ca", "8e", 0.1173, 0.1548, 0.4148], ["Al", "4c", 0.25, 0, 0.7703], ["Al", "4d", 0.6661, 0.25, 0.25], ["N", "8e", 0.0086, 0.0963, 0.6663], ["N", "8e", 0.1194, 0.6466, 0.6231]], "relaxed_in": "r²SCAN", "starting_structure": "a calculated one from the Open Quantum Materials Database"}, "ground_state": {"method": "r²SCAN", "program": "dft", "energy_above_hull_meV_per_atom": 9, "magnetic_order": "none"}, "notes_on_the_results": {"notes": ["The conductivity would be 9% higher without four-phonon scattering, and unchanged in the relaxation-time approximation.", "Our own correction for the longest sound waves, which phono3py's mesh samples poorly, gives 9% of the conductivity.", "The grains' walls are taken to scatter every phonon. The conductivity in grains includes 1.0 W/(m K) of tunnelling, which was calculated again with the walls' scattering added to the modes' widths. The values by axis within one grain include tunnelling.", "Tunnelling isn't calculated again for the mean values without four-phonon scattering and with one isotope of each element, but is held at 1.0 W/(m K).", "By the fitted force constants, the lowest optical mode at Γ is 46 cm⁻¹, with 76% of its kinetic energy on Ca (61% on Ca2 and 16% on Ca1), 12% on N and 12% on Al; and the lowest mode of the waves that double the cell, at q = (0, 0, 1/2), is 49 cm⁻¹, moving the atoms mostly along b, with 70% of its kinetic energy on Ca (47% on Ca2 and 23% on Ca1), 15% on Al and 15% on N. A mode can be low because its atoms are heavy, so these shares needn't show which atom is held most loosely.", "At 600 K its phonons are strongly damped. Heat then also shifts their frequencies, which is left out, and can change the value by a third or more.", "A separate calculation of its harmonic spectrum, by frozen waves, found no imaginary mode at its own wavevectors.", "The remaining notes are on the crystal's structure and ground state.", "The crystal lies 9 meV per atom above another structure of this formula, a measured one (COD 4321678) in space group P2_12_12_1."]}, "run_times": {"this_property": ["Drawing of randomly displaced supercells: 3 s on 4 vCPUs (Intel Xeon).", "r²SCAN single point, 44 runs: from 9 s (108 atoms, 4 k-points) to 69 s (144 atoms, 4 k-points) on 16 vCPUs, summing to 17 min.", "r²SCAN DFPT permittivity and Born charges with their ground state (36 atoms, 24 k-points, further k-points of its own for the field's response): 18 s on 16 vCPUs (AMD EPYC).", "phono3py and FourPhonon, phonon Boltzmann transport with three-phonon scattering and randomly sampled four-phonon processes, after a fit of force constants to given forces (36 atoms, 175 three-phonon q-points): 6.3 min on 16 vCPUs (Intel Xeon).", "Together these used 6.3 vCPU-hours."]}}